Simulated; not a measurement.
{"formula": "Sr2Ag2SeSF2", "space_group": "P4mm", "property": "infrared spectrum", "method": {"name": "r²SCAN, from the harmonic vibrations at Γ and the Born charges", "program": "dft", "known_error": "In our tests of r²SCAN on 200 measured infrared and Raman lines of 41 crystals, half of the frequencies were within 1.6% and nine in ten within 7%, soft ones worst, but no intensity was compared with a measurement."}, "notes": ["By symmetry, the optical modes are 2B1, seen in Raman spectra alone; and 5A1 + 7E, seen in both Raman and infrared spectra.", "Only a few kinds of bond are examined in naming a mode's motion, so it may also stretch others.", "The lines are at their harmonic, transverse frequencies. Stability away from Γ wasn't calculated. Intensities are areas, averaged over directions and for a mole of the formula as it's written. A relative one has the largest as 100, and is null where symmetry forbids the line. Brackets give the direction of the field that is absorbed. Only the main shares of the kinetic energy are given.", "The remaining notes are on the crystal's structure and ground state.", "r²SCAN puts Cu's and Ag's filled d levels too high, so such a compound's gap is typically 0.6 to 1.1 eV too narrow, and can close."], "structure": {"cell": {"a": 4.113, "c": 9.226}, "sites": [["Ag", "2c", 0.5, 0, 0], ["Sr", "1a", 0, 0, 0.3355], ["Sr", "1b", 0.5, 0.5, 0.6381], ["Se", "1a", 0, 0, 0.7975], ["S", "1b", 0.5, 0.5, 0.1881], ["F", "2c", 0.5, 0, 0.4876]], "relaxed_in": "r²SCAN", "starting_structure": "a calculated one from the Open Quantum Materials Database"}, "values": {"infrared_active_lines": 12, "strongest_line_cm-1": 228, "its_intensity_km_per_mol": 560, "total_intensity_km_per_mol": 2130, "highest_polar_longitudinal_frequency_cm-1": 372, "lines": [{"frequency_cm-1": 38, "symmetry": "E (⊥ c)", "relative_intensity": 9, "raman_active": true, "kinetic_energy": "Ag 59%, Sr 26%"}, {"frequency_cm-1": 62, "symmetry": "B1", "relative_intensity": null, "raman_active": true, "kinetic_energy": "Ag 100%"}, {"frequency_cm-1": 88, "symmetry": "E (⊥ c)", "relative_intensity": 7, "raman_active": true, "kinetic_energy": "Se 35%, Ag 32%, Sr 28%"}, {"frequency_cm-1": 92, "symmetry": "A1 (∥ c)", "relative_intensity": 6, "raman_active": true, "kinetic_energy": "Sr 53%, Ag 36%"}, {"frequency_cm-1": 109, "symmetry": "E (⊥ c)", "relative_intensity": 41, "raman_active": true, "kinetic_energy": "Ag 52%, Sr 19%"}, {"frequency_cm-1": 116, "symmetry": "E (⊥ c)", "relative_intensity": 37, "raman_active": true, "kinetic_energy": "Sr 68%, Se 16%"}, {"frequency_cm-1": 142, "symmetry": "A1 (∥ c)", "relative_intensity": 32, "raman_active": true, "kinetic_energy": "Se 63%, Ag 19%"}, {"frequency_cm-1": 161, "symmetry": "E (⊥ c)", "relative_intensity": 34, "raman_active": true, "kinetic_energy": "S 65%"}, {"frequency_cm-1": 164, "symmetry": "A1 (∥ c)", "relative_intensity": 13, "raman_active": true, "kinetic_energy": "Sr 79%"}, {"frequency_cm-1": 221, "symmetry": "A1 (∥ c)", "relative_intensity": 36, "raman_active": true, "kinetic_energy": "S 61%, Se 16%"}, {"frequency_cm-1": 228, "symmetry": "E (⊥ c)", "relative_intensity": 100, "raman_active": true, "kinetic_energy": "F 83%, Sr 16%", "motion": "stretches Sr–F"}, {"frequency_cm-1": 232, "symmetry": "B1", "relative_intensity": null, "raman_active": true, "kinetic_energy": "F 100%", "motion": "stretches Sr–F"}, {"frequency_cm-1": 294, "symmetry": "E (⊥ c)", "relative_intensity": 0, "raman_active": true, "kinetic_energy": "F 98%", "motion": "stretches Sr–F"}, {"frequency_cm-1": 306, "symmetry": "A1 (∥ c)", "relative_intensity": 66, "raman_active": true, "kinetic_energy": "F 73%, S 17%", "motion": "stretches Sr–F"}]}, "ground_state": {"method": "r²SCAN", "program": "dft", "energy_above_hull_meV_per_atom": 1, "magnetic_order": "none"}, "notes_on_the_results": {"notes": ["The Born charges, as means over directions and each element's atoms, are 0.98 for Ag, 2.83 for Sr, −2.08 for Se, −2.22 for S and −1.66 for F. A line's dipole needn't follow from the mean Born charges, since their principal values run from 0.61 to 1.20 for Ag, from −2.39 to −1.45 for Se, from −2.52 to −1.61 for S and from −2.26 to −1.36 for F."]}, "run_times": {"this_property": ["r²SCAN DFPT Γ-point phonons, permittivity and Born charges with their ground state (8 atoms, 100 k-points, further k-points of its own for the field's response): 41 s on 16 vCPUs (AMD EPYC)."]}}